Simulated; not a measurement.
{"formula": "C14H16N2O2S4", "space_group": "P2_1/c", "property": "effective masses", "method": {"name": "r²SCAN+rVV10 without spin–orbit coupling or phonons, as the bare bands' conductivity masses, averaged over each edge's carriers at 300 K", "program": "The DFT code and BoltzTraP2 26.3.1"}, "notes": ["A carrier's mass is the harmonic mean over directions.", "The distance to the next band is the least at one k-point, among the states within 0.1 eV of the edge.", "A density-of-states mass gives the effective density of states at 300 K, and can lie under the conductivity mass where a band isn't parabolic.", "Values are capped at 50 mₑ. A heavier mass is only rough, and the interpolation's noise can make it far too light.", "Coordinates of k are in the reciprocal axes of the conventional cell.", "The remaining notes are on the crystal's structure and ground state.", "In a crystal of molecules, the gap in r²SCAN+rVV10 was typically 35 to 45% narrower than by G₀W₀ in our tests."], "caution": "Some of these results are doubtful; see the notes after them.", "values": {"electron_mass_mₑ": 6.1, "electron_masses_by_direction_mₑ": {"along a": 2.4, "along b": 16, "normal to the ab plane": "over 50"}, "electron_density_of_states_mass_mₑ": 6.9, "effective_density_of_conduction_states_at_300_K_per_cm3": 4.5e+20, "conduction_bottom_at": "zone-boundary point k = (0.5, 0.5, 0)", "distance_to_the_next_conduction_band_eV": 0.0, "hole_mass_mₑ": 20, "hole_masses_by_direction_mₑ": {"at 2° from a": 12, "along b": 24, "at 2° from the normal to the ab plane": 43}, "hole_density_of_states_mass_mₑ": 14, "effective_density_of_valence_states_at_300_K_per_cm3": 1.3e+21, "valence_top_at": "near k = (0.4, 0, −0.57)", "distance_to_the_next_valence_band_eV": 0.0}, "structure": {"cell": {"a": 4.996, "b": 8.183, "c": 19.155, "beta": 98.01}, "sites": [["C", "4e", -0.0215, 0.1349, 0.2352], ["C", "4e", 0.0581, 0.116, 0.4141], ["C", "4e", 0.0711, 0.0024, 0.47], ["C", "4e", 0.16, 0.0591, 0.93], ["C", "4e", 0.2348, 0.0588, 0.368], ["C", "4e", 0.3568, 0.584, 0.8977], ["C", "4e", 0.4457, 0.1864, 0.6278], ["H", "4e", 0.0159, 0.1724, 0.1828], ["H", "4e", -0.0965, 0.4904, 0.7325], ["H", "4e", 0.0681, 0.5617, 0.4279], ["H", "4e", 0.1653, 0.7167, 0.245], ["H", "4e", 0.258, 0.0863, 0.9831], ["H", "4e", 0.2966, 0.7128, 0.9912], ["H", "4e", 0.302, 0.0678, 0.8919], ["H", "4e", 0.3882, 0.147, 0.6789], ["O", "4e", 0.3459, 0.1923, 0.0966], ["N", "4e", 0.2538, 0.6145, 0.9589], ["S", "4e", 0.1204, 0.6991, 0.5943], ["S", "4e", 0.3055, 0.1465, 0.2895]], "relaxed_in": "r²SCAN+rVV10", "starting_structure": "a measured one from the Crystallography Open Database"}, "ground_state": {"method": "r²SCAN+rVV10", "program": "dft", "energy_above_hull_meV_per_atom": 204, "magnetic_order": "none"}, "notes_on_the_results": {"notes": ["Electrons, whose edge lies at the zone-boundary point k = (0.5, 0.5, 0): 2.36 mₑ along a, 15.9 along b and 170 normal to the ab plane, with a harmonic mean of 6.09. Their density-of-states mass, with all bands and valleys, is 6.86 mₑ. Two bands meet at the edge, to within 5 meV.", "HSE06 puts the valence top at zone-boundary point k = (0.5, 0, 0), so the holes' masses may differ from these.", "The remaining notes are on the crystal's structure and ground state.", "The crystal's relaxation moved far from the starting structure.", "Its volume ends 7% smaller than in the measured structure from which it began. The calculation leaves out thermal and zero-point expansion."], "on_the_method": {"known_error": "We have no test on crystals of molecules or on bands as narrow as its electrons' and holes', whose masses depend strongly on the functional, and whose real carriers often hop as small polarons."}}, "run_times": {"this_property": ["r²SCAN+rVV10 single point with band energies, 6 runs (76 atoms, 12 k-points): from 10 s (bands at 28 k-points) to 1.8 min (bands at 320 k-points) on 16 vCPUs, summing to 4.9 min.", "BoltzTraP2, band interpolation and Boltzmann transport (76 atoms, 8 bands, 295 irreducible k-points): 3 s on 4 vCPUs (Intel Xeon).", "Together these used 79 vCPU-minutes."]}}